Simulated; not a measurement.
{"formula": "Ba8RhPdAu2", "space_group": "P2/m", "property": "orbital make-up of the electronic states", "method": {"name": "r²SCAN, with Löwdin's projections of the states", "program": "our DFT code", "known_error": "In our tests on 61 crystals, our DFT code and VASP agreed within 0.05 eV on a centre and 1 point on a share nine times in ten, but another choice of orbitals often changes a share by 10 to 60% of itself, and typically moves a centre by 0.1 eV, or by 0.3 for an early metal's d and 0.7 for a metal's p."}, "notes": ["Our DFT code projects the states on free atoms' orbitals, made orthogonal by Löwdin's method, and our own script averages over energy, so counts and shares are approximate.", "A shell's centre is the mean energy of the middle 80% of its filled states, over all its element's atoms, and its marks are the means around their 10% and 90% points. Its count includes its share of the bonds, so a formally empty shell has one too.", "Energies are from the Fermi level, and states are counted down to −12 eV, or −17 for Ba 5p. A shell may have gaps between its marks, so its centre is a mean and needn't be a level. Weight in a distant band can pull a mark far out, and the centre too.", "Densities of states are of both spins, and are converged to about 5%, except beside narrow peaks and in dips. Those at the Fermi level are averaged over about 0.1 eV, so beside a steep edge they take in its tail.", "The rest of the states lies in shells that aren't named, such as most elements' outer s, or in no orbital, as between the atoms. Most metals' empty p shells aren't projected on, so their neighbours' counts and shares take in part of that weight.", "The empty d shell of Ba is projected on for the shares, and not for the counts.", "The d shell of Ba is wide enough to take in part of the neighbours' states, so its weight at the Fermi level can be too high.", "These states are calculated without spin–orbit coupling, which would split Au 5d and Ba 5p."], "values": {"filled_shells": {"Ba 5p": {"electrons_per_atom": 6.0, "centre_eV": -14.35, "lower_mark_eV": -14.6, "upper_mark_eV": -14.1}, "Rh 4d": {"electrons_per_atom": 9.1, "centre_eV": -1.8, "lower_mark_eV": -2.0, "upper_mark_eV": -1.6}, "Pd 4d": {"electrons_per_atom": 9.7, "centre_eV": -2.88, "lower_mark_eV": -3.0, "upper_mark_eV": -2.8}, "Au 5d": {"electrons_per_atom": 9.8, "centre_eV": -4.85, "lower_mark_eV": -4.9, "upper_mark_eV": -4.8}}, "states_at_the_fermi_level_per_eV_per_atom": 0.47, "mean_states_per_eV_per_atom_in_ranges_from_the_fermi_level": {"−1.5 to 0 eV": 0.52, "−0.3 to 0 eV": 0.38, "0 to 0.3 eV": 0.59, "0 to 1.5 eV": 1.35}, "shares_at_the_fermi_level_percent": {"Ba 5d": 66, "Rh 4d": 2, "Pd 4d": 1, "Au 5d": 1, "the rest": 31}, "states_at_the_fermi_level_per_eV_per_atom_of_its_element": {"Ba 5d": 0.46, "Rh 4d": 0.11, "Pd 4d": 0.038, "Au 5d": 0.016}}, "structure": {"cell": {"a": 7.6, "b": 9.431, "c": 7.679, "beta": 90.44}, "sites": [["Ba", "2m", 0.2689, 0, 0.2995], ["Ba", "2n", 0.2786, 0.5, 0.3088], ["Ba", "4o", 0.2068, 0.2417, 0.8209], ["Rh", "1a", 0, 0, 0], ["Pd", "1b", 0, 0.5, 0], ["Au", "2l", 0.5, 0.2473, 0.5]], "relaxed_in": "r²SCAN", "starting_structure": "a calculated one from the Alexandria database"}, "ground_state": {"method": "r²SCAN", "program": "our DFT code", "energy_above_hull_meV_per_atom": 0, "magnetic_order": "none"}, "notes_on_the_results": {"notes": ["Within 1.5 eV of the Fermi level the density of states, per eV and atom and averaged over about 0.1 eV, is highest (2.00) at +0.95 eV. Within 1.5 eV of the Fermi level it is lowest (0.019) at −1.30 eV."]}, "run_times": {"this_property": ["Our DFT code, r²SCAN single point with density of states, 2 runs (12 atoms, 100 k-points, 567-point k-mesh for the density of states): 63 to 76 s each on 16 vCPUs (AMD EPYC).", "Of these, the runs added for the analysis of the shells (methods run: r²SCAN) used 20 vCPU-minutes.", "Of these, the runs added for the analysis of the Fermi level (methods run: r²SCAN) used 17 vCPU-minutes.", "A calculation may also rest on runs that weren't added for it."]}}